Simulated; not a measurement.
{"formula": "Na2Si2O5", "space_group": "P2_1/c", "property": "Seebeck coefficient against doping and temperature", "of": {"carriers": "electrons"}, "method": {"name": "Boltzmann equation at a constant relaxation time, on HSE06's bands with spin–orbit coupling, as our own script fitted them to its levels and r²SCAN's", "program": "The DFT code and BoltzTraP2 26.3.1", "known_error": "In our only tests with gaps over 1 eV in r²SCAN, on three oxides and TiCoSb, whose gaps reach 2.2 eV, it fell short of all 14 measured coefficients, typically by a third. Our checks add no k-points between the lines that a note describes, so a value can occasionally be off by several times what they show, above all where many bands cross near an edge, as in a supercell."}, "notes": ["Each mass is that of one parabolic band with as many electrons and the same conductivity or Seebeck coefficient.", "The values without an axis are for grains of all orientations side by side. In so low a symmetry the axes are the conductivity's principal ones, which are found anew at each doping and temperature.", "While one sign of carrier conducts, the coefficient depends on how the relaxation time changes with energy, and not on its length. The second set of values has scattering in proportion to the density of states, which in doped crystals missed measurements by more, nearly always falling short, and sometimes had the wrong sign.", "The highest power factor is sought among the dopings of 10¹⁷ to 10²¹ per cm³ that give the coefficient the carriers' own sign, and leave the Fermi level within 0.5 eV of the gap.", "Doping only moves the Fermi level in the static crystal's bands, which is crude at 10²¹ per cm³. Phonon drag and polarons are left out, and whether the crystal can be so doped or so heated isn't calculated.", "The remaining notes are on the crystal's structure and ground state.", "The gap in r²SCAN is typically 20 to 30% too narrow, by our tests."], "caution": "Some of these results are doubtful; see the notes after them.", "structure": {"cell": {"a": 8.109, "b": 4.835, "c": 12.255, "beta": 104.01}, "sites": [["Na", "4e", 0.1204, 0.2467, 0.0565], ["Na", "4e", 0.363, 0.7246, 0.5275], ["Si", "4e", 0.0975, 0.7031, 0.2232], ["Si", "4e", 0.4728, 0.6817, 0.8183], ["O", "4e", 0.0485, 0.1252, 0.7326], ["O", "4e", 0.1103, 0.7323, 0.5986], ["O", "4e", 0.2743, 0.7457, 0.8202], ["O", "4e", 0.4055, 0.244, 0.5629], ["O", "4e", 0.4837, 0.1469, 0.2865]], "relaxed_in": "r²SCAN", "starting_structure": "a measured one from the Crystallography Open Database"}, "values": {"net_doping_per_cm3": [1e+18, 1e+19, 1e+20, 1e+21], "seebeck_coefficient_microvolt_per_K": {"300 K": [-403, -213, -68, null], "600 K": [-493, -298, -123, null], "900 K": [-546, -349, -165, null]}, "seebeck_coefficient_with_scattering_by_density_of_states_microvolt_per_K": {"300 K": [-359, -172, -44, null], "600 K": [-447, -253, -88, null], "900 K": [-498, -302, -124, null]}, "seebeck_coefficient_by_axis_microvolt_per_K": {"best conducting": {"300 K": [-403, -212, -68, null], "600 K": [-494, -298, -124, null], "900 K": [-546, -349, -164, null]}, "second": {"300 K": [-404, -213, -68, null], "600 K": [-493, -298, -123, null], "900 K": [-546, -349, -165, null]}, "third": {"300 K": [-403, -212, -67, null], "600 K": [-493, -297, -123, null], "900 K": [-546, -349, -166, null]}}, "conductivity_over_relaxation_time_1e18_per_ohm_m_s": {"300 K": [0.056, 0.56, 5.4, null], "600 K": [0.055, 0.55, 5.4, null], "900 K": [0.054, 0.54, 5.3, null]}, "conductivity_over_relaxation_time_by_axis_1e18_per_ohm_m_s": {"best conducting": {"300 K": [0.057, 0.57, 5.6, null], "600 K": [0.056, 0.56, 5.5, null], "900 K": [0.055, 0.55, 5.3, null]}, "second": {"300 K": [0.056, 0.56, 5.4, null], "600 K": [0.055, 0.55, 5.3, null], "900 K": [0.054, 0.54, 5.2, null]}, "third": {"300 K": [0.055, 0.55, 5.3, null], "600 K": [0.054, 0.54, 5.3, null], "900 K": [0.053, 0.53, 5.2, null]}}, "fermi_level_above_the_conduction_band_bottom_eV": {"300 K": [-0.05, 0.01, 0.15, null], "600 K": [-0.17, -0.04, 0.14, null], "900 K": [-0.3, -0.12, 0.11, null]}, "conductivity_mass_in_electron_masses": {"300 K": [0.5, 0.5, 0.52, null], "600 K": [0.51, 0.51, 0.53, null], "900 K": [0.52, 0.53, 0.54, null]}, "seebeck_mass_in_electron_masses": {"300 K": [0.5, 0.5, 0.5, null], "600 K": [0.5, 0.5, 0.5, null], "900 K": [0.5, 0.5, 0.5, null]}, "highest_power_factor_over_relaxation_time_1e10_W_per_m_K2_s": {"300 K": 3.0, "600 K": 8.2, "900 K": 15}, "doping_at_that_power_factor_per_cm3": {"300 K": 3e+19, "600 K": 9e+19, "900 K": 1e+20}, "seebeck_coefficient_at_that_power_factor_microvolt_per_K": {"300 K": -132, "600 K": -133, "900 K": -138}, "gap_of_these_bands_eV": 6.37}, "ground_state": {"method": "r²SCAN", "program": "dft", "energy_above_hull_meV_per_atom": 0, "magnetic_order": "none"}, "notes_on_the_results": {"notes": ["The bands are r²SCAN's, corrected by a fit to HSE06's own levels at 35 k-points. Near the edges the fit misses a point that is left out of it by about 1 meV, on average.", "The bands have a gap of 6.37 eV, against a gap of 5.26 eV in r²SCAN with spin–orbit coupling.", "Within 0.3 eV of their bottom, the conduction bands have minima at Γ (one valley).", "The sums count the calculated bands' states within 1.2 eV of the band edges, with BoltzTraP2's limit on the Fermi function's argument (fd._FD_XMAX) set to 60. For the second set, our script finds the mean squared velocity at each energy in bins of 0.005 meV, on up to eight randomly shifted k-meshes.", "BoltzTraP2 interpolated the bands from 253 k-points that symmetry leaves distinct, and misses further points near the edges by about 3 meV. The crystal's lattice planes lie up to 11.9 Å apart, so each k-point near a band edge was put on a line of 12 across the zone, at right angles to those planes. As a check, the sums were repeated with lines of half as many, and with a Fourier series that is smoother from one line to the next, each time with other random shifts. That changes the given tables of Seebeck coefficients and conductivities by 4% or less, with a coefficient's size taken as at least 86 μV/K and at most 500.", "A null Seebeck coefficient at one doping is where the Fermi level would lie over 0.5 eV beyond the gap, which wasn't calculated."]}, "run_times": {"this_property": ["r²SCAN+SOC single point with band energies, 4 runs (36 atoms, 24 k-points): from 27 s (bands at 5 k-points) to 95 s (bands at 73 k-points) on 16 vCPUs (Intel Xeon), summing to 3.9 min.", "Gaussian-process model of a hybrid's correction to the bands, 3 runs: 1 to 2 s each on 4 vCPUs (AMD EPYC), summing to 4 s.", "HSE06+SOC single point with band energies, 4 runs (36 atoms, 8 k-points, light settings): from 1.9 min (bands at 6 k-points) to 2.5 min (bands at 9 k-points) on 32 vCPUs (Intel Xeon), summing to 8.8 min.", "r²SCAN+SOC single point with band energies, 3 runs (36 atoms, 24 k-points, bands at 61 k-points): 62 s to 7.0 min each on 16 vCPUs (Intel Xeon), summing to 9.5 min.", "BoltzTraP2, band interpolation and Boltzmann transport, 3 runs (36 atoms, 20 bands): from 21 s to 29 s (both of those: 253 irreducible k-points) on 4 vCPUs (AMD EPYC), summing to 74 s.", "BoltzTraP2, band interpolation and search for valleys (36 atoms, 20 bands, 76 irreducible k-points): 4 s on 4 vCPUs (AMD EPYC).", "Together these used 8.3 vCPU-hours."]}}